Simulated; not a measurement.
{"formula": "Rb6Pd3Br4Cl8", "space_group": "Amm2", "property": "relaxed structure and formation energy", "method": {"name": "r²SCAN+rVV10", "program": "dft"}, "notes": ["A learned potential took the relaxation's first steps, and DFT finished it. No distortion of lower symmetry was looked for, except any that an order of spins or orbitals brings, so the crystal may be unstable against one.", "The hull is built from a list of measured and predicted phases of these elements, in the same method. Most of those were relaxed by a learned potential and then loosely by DFT, which in a few left the potential's cell as it was.", "In our tests the cohesive energies of 22 transition metals missed by 0.4 eV per atom on average, and a compound carries its elements' errors in proportion.", "A label such as Rb1 counts that element's sites, in the structure's order.", "The formation energy is relative to bcc Rb, fcc Pd (ferromagnetic in r²SCAN+rVV10, unlike the real metal; the moments lower that metal by about 10 meV per Pd atom), solid Br₂ and Cl₂ molecules.", "Our list of phases has no other structure of this formula, so none was compared.", "In our tests on compounds of Rh, Ir, Pd, Pt or Au with oxygen or a halogen, the gap in r²SCAN+rVV10 was typically 30 to 50% narrower than HSE06's, which may itself be too wide."], "values": {"formation_energy_eV_per_atom": -1.556, "energy_above_hull_meV_per_atom": 1, "cohesive_energy_eV_per_atom": 3.21, "band_gap_eV": 1.56, "gap_is_direct": true, "least_direct_gap_eV": 1.56, "density_g_per_cm3": 3.48, "volume_Å3_per_atom": 32.63, "magnetic_order": "none", "dimensions_of_bonding": 3, "is_polar": true, "nearest_neighbours_Å": {"Pd–Cl": 2.32, "Pd–Br": 2.44, "Rb–Cl": 3.31}, "neighbours": {"Rb1": "4 Cl at 3.31 Å and 4 Br (2 at 3.45 and 2 at 3.47 Å) [distorted RbCl₄Br₄ cube]", "Rb2 and Rb3": "6 Cl at 3.31 to 3.35 Å and 2 Br at 3.49 Å [distorted RbCl₆Br₂ cube]", "Pd1": "2 Cl at 2.32 Å and 2 Br at 2.46 Å [PdCl₂Br₂ square]", "Pd2": "3 Cl (2 at 2.32 and 1 at 2.34 Å) and 1 Br at 2.44 Å [PdCl₃Br square]", "Br1, Br2 and Br3": "1 Pd at 2.44 to 2.46 Å and 4 Rb at 3.45 to 3.49 Å", "Cl1, Cl2, Cl3 and Cl4": "1 Pd at 2.32 to 2.34 Å and 4 Rb at 3.31 to 3.35 Å"}, "lowest_mixture_of_other_formulas": [{"formula": "Rb2PdBr2Cl2", "space_group": "Cmmm", "share_of_atoms": 0.667, "formation_energy_eV_per_atom": -1.502, "structure_is_from": "OQMD"}, {"formula": "Rb2PdCl4", "space_group": "P4/mmm", "share_of_atoms": 0.333, "formation_energy_eV_per_atom": -1.667, "structure_is_from": "the Materials Project"}], "energy_above_that_mixture_meV_per_atom": 1}, "structure": {"cell": {"a": 4.326, "b": 31.913, "c": 9.927}, "sites": [["Rb", "4d", 0, 0.0843, 0.0009], ["Rb", "4d", 0, 0.0858, 0.5], ["Rb", "4d", 0, 0.2448, 0.4893], ["Pd", "2b", 0.5, 0, 0.2509], ["Pd", "4e", 0.5, 0.1674, 0.7468], ["Br", "2b", 0.5, 0, 0.0029], ["Br", "2b", 0.5, 0, 0.4984], ["Br", "4e", 0.5, 0.1692, 0.993], ["Cl", "4e", 0.5, 0.0727, 0.2507], ["Cl", "4e", 0.5, 0.0949, 0.751], ["Cl", "4e", 0.5, 0.1658, 0.5115], ["Cl", "4e", 0.5, 0.2401, 0.7415]], "relaxed_in": "r²SCAN+rVV10", "before_relaxation": {"source": "a guess, made by putting other elements into another crystal's structure, and relaxing or resizing it with learned potentials", "space_group": "Amm2", "cell": {"a": 4.38, "b": 32.125, "c": 10.096}, "sites": [["Rb", "4d", 0, 0.0841, 0], ["Rb", "4d", 0, 0.0859, 0.4986], ["Rb", "4d", 0, 0.2462, 0.4945], ["Pd", "2b", 0.5, 0, 0.2497], ["Pd", "4e", 0.5, 0.1675, 0.7466], ["Br", "2b", 0.5, 0, 0.0055], ["Br", "2b", 0.5, 0, 0.4928], ["Br", "4e", 0.5, 0.1684, 0.9891], ["Cl", "4e", 0.5, 0.0724, 0.2495], ["Cl", "4e", 0.5, 0.0953, 0.7488], ["Cl", "4e", 0.5, 0.1667, 0.5145], ["Cl", "4e", 0.5, 0.2399, 0.7451]]}}, "notes_on_the_results": {"notes": ["The relaxed crystal is itself among the listed phases, one built by analogy with a form of K₆Pd₃Br₄Cl₈.", "No moments survive from a start with parallel spins.", "The band gap is direct, at the zone-boundary point k = (0, 1, 0). Here k is in the reciprocal axes of the conventional cell."], "on_the_method": {"known_error": "On compounds with a large volume per atom in our tests, it missed measured formation enthalpies by 0.06 eV per atom and volumes by 1.7% on average. Its competing phases and elements may have used any of our builds. Put on one zero, their energies agreed within 0.13 meV per atom in nine of ten, but about one magnetic run in fifty ended in another state."}}, "run_times": {"relaxation_and_ground_state": ["The learned potential PET-MAD, first guess at the structure, which DFT may not use (21 atoms): 9 s on 4 vCPUs (AMD EPYC).", "r²SCAN+rVV10 single point, 2 runs (21 atoms): 22 s (18 k-points, spin-polarised) and 24 s (56 k-points) on 16 vCPUs (Intel Xeon).", "r²SCAN+rVV10 relaxation (21 atoms, 18 k-points, 5 steps): 24 s on 16 vCPUs (Intel Xeon).", "r²SCAN+rVV10 single point with band energies (21 atoms, 18 k-points, bands at 36 k-points): 19 s on 16 vCPUs (Intel Xeon).", "r²SCAN+rVV10 single point with band energies (21 atoms, 18 k-points, bands at 4 k-points): 63 s on 4 vCPUs (Intel Xeon).", "Together these used 29 vCPU-minutes."]}}